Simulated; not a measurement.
{"formula": "Ca2MnSnCl8", "space_group": "P2/m", "property": "magnetic ground state among collinear orders", "method": {"name": "r²SCAN+U+rVV10 (U = 1.7 eV on Mn)", "program": "dft", "known_error": "On oxides and halides with a U in our tests, it told rightly whether a magnet has a net moment or is an antiferromagnet in 158 of 184, missed measured ordered moments by 0.3 μB on average, and gave an order to 10 of 11 that really have none. Its competing phases and elements may have used any of our builds. Put on one zero, their energies agreed within 0.13 meV per atom in nine of ten, but about one magnetic run in fifty ended in another state."}, "notes": ["The moments are spins alone, and a site's is that within a sphere whose radius is about 0.4 of its atom's shortest bond.", "The values with spin–orbit coupling rest on a further run, with no atom moved and the spins started along c. All the others leave it out.", "In our tests on five chlorides and bromides, the gap in r²SCAN with a U was up to 1.5 eV too narrow."], "caution": "Some of these results are doubtful; see the notes after them.", "values": {"magnetic_order": "antiferromagnetic", "kind_of_order_is_decided_in_this_method": true, "net_moment_μB_per_formula_unit": 0.0, "site_moments_μB": {"Mn": [4.51, -4.51]}, "with_spin_orbit": {"sizes_of_spin_moments_μB": {"Mn": 4.51}}, "without_it_on_the_same_k_points": {"sizes_of_spin_moments_μB": {"Mn": 4.51}}, "list_of_orders": [{"order": "the ground state's order (spins opposed in all of the Mn–Mn pairs at 6.10 Å, none at 6.39 Å and all at 8.20 Å)", "energy_meV_per_magnetic_atom": -0.5}, {"order": "spins opposed in none of the Mn–Mn pairs at 6.10 Å, all at 6.39 Å and all at 8.20 Å", "energy_meV_per_magnetic_atom": -0.4}, {"order": "spins opposed in all of the Mn–Mn pairs at 6.10 Å, none at 6.39 Å and none at 8.20 Å", "energy_meV_per_magnetic_atom": -0.3}, {"order": "spins opposed in all of the Mn–Mn pairs at 6.10 Å, all at 6.39 Å and all at 8.20 Å", "energy_meV_per_magnetic_atom": -0.3}, {"order": "parallel spins", "energy_meV_per_magnetic_atom": 0}]}, "structure": {"cell": {"a": 6.098, "b": 8.199, "c": 6.391, "beta": 90.14}, "sites": [["Ca", "2i", 0, 0.2407, 0], ["Mn", "1g", 0.5, 0, 0.5], ["Sn", "1h", 0.5, 0.5, 0.5], ["Cl", "2m", 0.25, 0, 0.8277], ["Cl", "2n", 0.2351, 0.5, 0.8561], ["Cl", "4o", 0.2656, 0.2259, 0.3453]], "relaxed_in": "r²SCAN+U+rVV10 (U = 1.7 eV on Mn)", "starting_structure": "a calculated one from the Alexandria database"}, "ground_state": {"method": "r²SCAN+U+rVV10", "program": "dft", "energy_above_hull_meV_per_atom": 36}, "notes_on_the_results": {"notes": ["By their coarse meshes of k-points, the list's energies can be several meV off.", "The lowest orders that were compared lie within 1 meV per magnetic atom of each other, so in this method the crystal would order only below about 10 K, if at all, unless other pairs of spins couple more strongly.", "Spins are opposed in all of the Mn–Mn pairs at 6.10 Å and in none at 6.39 Å. The spins form alternating (110) layers, 4.9 Å apart. With its spins parallel, the net moment is 5.00 μB per formula unit, which counts the spin outside the spheres too.", "This is the lowest state found from eight collinear starts. The list's distances and energies, per Mn, are from rougher runs with fewer k-points, on the structure relaxed from parallel spins. With the full k-points, and relaxed only where that promised a gain, this state lies 0.5 meV per Mn below parallel spins. Relaxing this order promised next to no gain, so its structure is the one to which the parallel start relaxed. The list leaves out further states, from −0.2 up."]}}